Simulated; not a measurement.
{"formula": "TlBiS2", "space_group": "R-3m", "property": "point defect", "of": {"defect": "F on S's site"}, "method": {"name": "r²SCAN+rVV10 supercell at one k-point, searched from several starting structures in PBEsol, corrected for its size, and set against HSE06's band edges", "program": "VASP 6.6.1, with our DFT code for the band edges and the permittivity, and pydefect 0.10.1 for the correction"}, "notes": ["Charges from +1 to −1 were calculated, in a supercell of 48 atoms whose images lie 11.3 Å apart. There, at one mean-value k-point, away from Γ, VASP relaxed twelve defect structures with PBEsol, and then, with r²SCAN+rVV10, the best at each charge that the defect held. A relaxation stops, often at its first step in the second functional, once it is predicted to gain under 4 meV more in the first or 8 meV in the second, and that gain is counted. One that runs out of steps may have up to 50 meV left. The size correction (after Kumagai and Oba) uses a static permittivity of 63 to 101 by axis.", "Only the nearest neighbours are listed, so longer bonds may be left out.", "The remaining notes are on the crystal's structure and ground state.", "The ground state's two gaps alone don't show whether spin–orbit coupling has inverted the bands.", "Without spin–orbit coupling, the gap in r²SCAN+rVV10 of a compound of Pb, Bi or Po can be far wider than the real one, as it is in PbTe and Bi₂Te₃.", "With spin–orbit coupling a gap in r²SCAN+rVV10 is usually too narrow, unless the bands are inverted, so it needn't be nearer the real one than the gap without."], "structure": {"cell": {"a": 4.095, "c": 22.098}, "sites": [["Tl", "3a", 0, 0, 0], ["Bi", "3b", 0, 0, 0.5], ["S", "6c", 0, 0, 0.2376]], "relaxed_in": "r²SCAN+rVV10", "starting_structure": "a measured one from the Crystallography Open Database"}, "values": {"host_band_gap_eV": 0.83, "stable_charges": [1, 0], "transition_levels": [{"charges": "+1/0", "above_valence_band_eV": 0.83, "below_conduction_band_eV": 0.0, "kind": "shallow donor"}], "formation_energy_with_fermi_level_at_valence_band_top_eV": {"+1": -0.09, "0": 0.74, "-1": 1.86}, "formation_energy_with_fermi_level_in_mid_gap_eV": 0.33, "growth_for_these_energies": {"favours_the_defect": "most", "chemical_potentials_from_elements_at_0_K_eV": {"F": -3.58, "S": -0.88}, "in_equilibrium_with": ["elemental Bi", "solid Tl₄Bi₂S₅ from the Materials Project", "solid TlBiF₄ from the Materials Project"]}}, "ground_state": {"method": "r²SCAN+rVV10", "program": "our DFT code", "energy_above_hull_meV_per_atom": 0, "magnetic_order": "none"}, "notes_on_the_results": {"notes": ["Aligned by the mean electrostatic potential, HSE06's valence-band top lies 0.15 eV below r²SCAN+rVV10's, and its conduction-band bottom 0.07 eV above r²SCAN+rVV10's, whose gap is 0.61 eV with the supercell's settings. These values leave out spin–orbit coupling, which narrows the ground state's gap by 0.52 eV. Unless it is said below, a deep level stays put while those edges move, so its depth changes by that edge's shift.", "The level (+1/0) is shallow: no deeper state of its electron was found by a search that began in PBEsol, and a hydrogen-like model with a calculated band mass of 0.2 free-electron masses binds it by under 0.01 eV. No negative state was found to be stable in the gap (though the crossing (+1/−1) lies only 0.14 eV inside the conduction band).", "At a charge of +1, it has 3 Bi at 2.54 to 2.60 Å, where S had 3 Bi at 2.84 Å and 3 Tl at 3.17 Å (of which 3 Tl are now 3.54 to 3.59 Å away), and lies 0.6 Å off the site.", "At a charge of −1 it or the atoms near it can rearrange, but the best such structure that was found misses being stable by 0.29 eV where it comes nearest: it has 1 Bi at 2.35 Å and 2 Tl at 2.59 Å, where S had 3 Bi at 2.84 Å and 3 Tl at 3.17 Å (of which 1 Tl is now 3.71 Å away and 2 Bi are now 3.41 to 3.44 Å away), and lies 1.1 Å off the site.", "F₂ is taken as no richer than at 1000 K and 1 bar, and all else is at 0 K. With the Fermi level less than 0.09 eV above the valence-band top its energy is below zero, so it would form until it had pushed the Fermi level back."], "on_the_method": {"known_error": "Twenty donors' levels were 0.15 eV from measured ones on average, but the seven deeper than 0.1 eV were 0.4 off and the worst 1.4; formation energies were 0.5 eV off for Schottky and Frenkel pairs, nearly all in halides, and a like calculation of neutral oxygen vacancies was 0.8 eV off."}}, "run_times": {"this_property": ["Our DFT code, r²SCAN single point, 2 runs (4 atoms): 3 s (100 k-points) and 3 s (392 k-points) on 4 vCPUs (AMD EPYC).", "Our DFT code, r²SCAN single point with band energies, 2 runs (4 atoms, 256 k-points): 3 s (bands at 14 k-points) and 5 s (bands at 150 k-points) on 4 vCPUs (AMD EPYC).", "Our DFT code, HSE06 single point with band energies (4 atoms, 196 k-points, bands at 1 k-point): 44 s on 16 vCPUs (Intel Xeon).", "Our DFT code, r²SCAN single point with band energies (4 atoms, 196 k-points, bands at 4 k-points): 7 s on 4 vCPUs (Intel Xeon).", "Our DFT code, r²SCAN DFPT Γ-point phonons, permittivity and Born charges with their ground state (4 atoms, 392 k-points, further k-points of its own for the field's response): 30 s on 16 vCPUs (Intel Xeon).", "Our DFT code, r²SCAN DFPT Γ-point phonons with their ground state (4 atoms, 1,728 k-points): 38 s on 16 vCPUs (Intel Xeon).", "pydefect, finite-size charge corrections, 11 runs: 2 to 3 s each on 4 vCPUs, summing to 26 s.", "Its runs, timed or not, include those on the perfect crystal, and any on an element, but not those behind its hull of competing phases."]}}